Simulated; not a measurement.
{"formula": "ZnO", "space_group": "F-43m", "property": "Seebeck coefficient against doping and temperature", "of": {"carriers": "electrons"}, "method": {"name": "Boltzmann equation at a constant relaxation time, on r²SCAN's bands with spin–orbit coupling", "program": "The DFT code and BoltzTraP2 26.3.1"}, "notes": ["BoltzTraP2 interpolated the bands from 114 k-points that symmetry leaves distinct, and misses further points near the edges by about 1 meV.", "Each mass is that of one parabolic band with as many electrons and the same conductivity or Seebeck coefficient.", "While one sign of carrier conducts, the coefficient depends on how the relaxation time changes with energy, and not on its length. The second set of values has scattering in proportion to the density of states, which in doped crystals missed measurements by more, nearly always falling short, and sometimes had the wrong sign.", "The highest power factor is sought among the dopings of 10¹⁷ to 10²¹ per cm³ that give the coefficient the carriers' own sign, and leave the Fermi level within 0.5 eV of the gap.", "Doping only moves the Fermi level in the static crystal's bands, which is crude at 10²¹ per cm³. Phonon drag and polarons are left out, and whether the crystal can be so doped or so heated isn't calculated.", "The remaining notes are on the crystal's structure and ground state.", "A real form can lie above another if it is made at high pressure or temperature. DFT can also misrank two forms, as r²SCAN puts rutile above anatase, and hcp Co above bcc.", "The gap of an oxide of Zn, Cd, In or tetravalent Sn in r²SCAN is often half the real one."], "caution": "Some of these results are doubtful; see the notes after them.", "structure": {"cell": {"a": 4.553}, "sites": [["Zn", "4a", 0, 0, 0], ["O", "4c", 0.25, 0.25, 0.25]], "relaxed_in": "r²SCAN", "starting_structure": "a calculated one from the Materials Project"}, "values": {"net_doping_per_cm3": [1e+18, 1e+19, 1e+20, 1e+21], "seebeck_coefficient_microvolt_per_K": {"300 K": [-279, -112, -31, null], "600 K": [-371, -186, -62, null], "900 K": [-427, -238, -91, null]}, "seebeck_coefficient_with_scattering_by_density_of_states_microvolt_per_K": {"300 K": [-227, -73, -12, null], "600 K": [-314, -134, -26, null], "900 K": [-367, -179, -43, null]}, "conductivity_over_relaxation_time_1e18_per_ohm_m_s": {"300 K": [0.14, 1.3, 10, null], "600 K": [0.13, 1.3, 10, null], "900 K": [0.12, 1.2, 9.9, null]}, "undoped_seebeck_coefficient_microvolt_per_K": {"600 K": -710, "900 K": -447}, "undoped_seebeck_coefficient_with_scattering_by_density_of_states_microvolt_per_K": {"600 K": -895, "900 K": -582}, "undoped_conductivity_over_relaxation_time_1e18_per_ohm_m_s": {"600 K": 0.00016, "900 K": 0.011}, "undoped_carriers_of_each_sign_per_cm3": {"600 K": 1100000000000000.0, "900 K": 8e+16}, "fermi_level_above_the_conduction_band_bottom_eV": {"300 K": [-0.01, 0.08, 0.35, null], "600 K": [-0.09, 0.05, 0.34, null], "900 K": [-0.19, 0.01, 0.32, null]}, "conductivity_mass_in_electron_masses": {"300 K": [0.2, 0.21, 0.27, null], "600 K": [0.21, 0.22, 0.28, null], "900 K": [0.23, 0.24, 0.28, null]}, "seebeck_mass_in_electron_masses": {"300 K": [0.19, 0.19, 0.22, null], "600 K": [0.19, 0.2, 0.23, null], "900 K": [0.2, 0.2, 0.23, null]}, "highest_power_factor_over_relaxation_time_1e10_W_per_m_K2_s": {"300 K": 1.7, "600 K": 4.7, "900 K": 8.6}, "doping_at_that_power_factor_per_cm3": {"300 K": 7e+18, "600 K": 2e+19, "900 K": 5e+19}, "seebeck_coefficient_at_that_power_factor_microvolt_per_K": {"300 K": -135, "600 K": -134, "900 K": -130}, "gap_of_these_bands_eV": 1.1}, "ground_state": {"method": "r²SCAN", "program": "dft", "energy_above_hull_meV_per_atom": 9, "magnetic_order": "none"}, "notes_on_the_results": {"notes": ["The bands have a gap of 1.10 eV, against a gap of 1.13 eV without spin–orbit coupling.", "Within 0.3 eV of their bottom, the conduction bands have minima at Γ (one valley).", "The undoped values hang on the gap, and the coefficient above all on the assumption that electrons and holes have the same relaxation time. At 600 and 900 K they hold only for a perfect crystal, since a real one's defects can outnumber so few carriers. At 600 K the coefficient can be tens of μV/K off, since the sums count no state over 18 kT from the Fermi level. At 300 K the gap is too wide for the sums to give them.", "A null Seebeck coefficient at one doping is where the Fermi level would lie over 0.5 eV beyond the gap, which wasn't calculated.", "The remaining notes are on the crystal's structure and ground state.", "The crystal lies 9 meV per atom above another structure of this formula, a measured one (COD 2300450) in space group P6_3mc."], "on_the_method": {"known_error": "In our only tests with gaps over 1 eV in r²SCAN, on three oxides and TiCoSb, whose gaps reach 2.2 eV, it fell short of all 14 measured coefficients, typically by a third."}}, "run_times": {"this_property": ["r²SCAN+SOC single point with band energies, 4 runs (2 atoms, 7×7×7 k-mesh): from 5 s (bands at 72 k-points) to 12 s (bands at 54 k-points) on 4 vCPUs, summing to 34 s.", "BoltzTraP2, band interpolation and Boltzmann transport (2 atoms, 8 bands, 114 irreducible k-points): 39 s on 4 vCPUs (AMD EPYC).", "BoltzTraP2, band interpolation and search for valleys (2 atoms, 8 bands, 114 irreducible k-points): 50 s on 4 vCPUs (AMD EPYC).", "Together these used 8.2 vCPU-minutes."]}}